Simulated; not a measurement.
{"formula": "ZnGeP2", "space_group": "I-42d", "property": "the thermal expansion, the Grüneisen parameter, and the volume and bulk modulus when warm", "method": {"name": "quasi-harmonic phonons, starting from the crystal as relaxed in r²SCAN", "program": "The DFT code; the learned potential PET-OMAD; the learned potential PET-MAD; the learned potential PET-OMat", "settings": {"functional": "r2SCAN", "axes": false}, "run_in": "r²SCAN", "by_quantity": ["bulk modulus: r²SCAN, Reuss's bound at 300 K", "Grüneisen parameter: r²SCAN, quasi-harmonic to first order, at 300 K", "heat capacity: r²SCAN, quasi-harmonic to first order, at constant pressure, with the electrons' part, if any, at 300 K", "linear thermal expansion: r²SCAN, quasi-harmonic to first order, at 300 K; a mean over directions", "mean linear thermal expansion: r²SCAN, quasi-harmonic to first order; a mean over directions"], "in_general": "Phonons at a few wavevectors are calculated with the crystal pulled and pushed, after relaxing it in the chosen functional. Grüneisen's relation gives the expansion, at the volume of 0 K. Further anharmonicity and magnetic disorder are left out. For 50 simple crystals at 300 K, PBEsol and r²SCAN were typically 5–10% off measurement, and one time in ten a quarter off (Adachi, 2009; Corruccini and Gniewek, 1961; others). The DFT code gives the forces and stresses. Our own scripts take the compliance and the phonons by finite differences, and sum over the modes. Learned potentials, on structures that they relaxed, usually guide the choice of wavevectors and swelling.", "caveats": ["Learned potentials only chose its wavevectors and screened its stability.", "This first-order formula was chosen here over the full quasi-harmonic one because it matched measured expansions better, and this crystal may have been among those compared."]}, "caution": "Some of these results are doubtful; see the notes after them.", "values": {"mean_linear_thermal_expansion_at_300_K_by_r²SCAN_in_10⁻⁶/K": 6.3, "mean_linear_thermal_expansion_from_300_to_1000_K_by_r²SCAN_in_10⁻⁶/K": 7.2, "mean_Grüneisen_parameter_at_300_K_by_r²SCAN": 0.86, "thermal_pressure_coefficient_at_300_K_by_r²SCAN_in_MPa/K": 1.56, "Reuss_bulk_modulus_at_300_K_by_r²SCAN_in_GPa": "81.9 (and 84.5 at 0 K without vibrations)", "heat_capacity_at_constant_pressure_at_300_K_by_r²SCAN_in_J/(K·mol_of_atoms)": 22.0, "volume_at_300_K_with_vibrations_by_r²SCAN_in_Å³_per_atom": "20.05 (and 19.89 without them)", "mean_linear_thermal_expansion_at_300_K_in_the_full_quasi-harmonic_approximation_by_r²SCAN_in_10⁻⁶/K": 6.4, "share_of_the_positive_part_of_the_expansion_at_300_K_that_modes_with_a_negative_Grüneisen_parameter_cancel_by_r²SCAN_in_%": 3}, "structure": {"cell": {"a": 5.447, "c": 10.73}, "sites": [["Zn", "4a", 0, 0, 0], ["Ge", "4b", 0, 0, 0.5], ["P", "8d", 0.2542, 0.25, 0.125]], "relaxed_in": "r²SCAN", "starting_structure": "a measured one from the Crystallography Open Database"}, "notes_on_the_results": {"notes": ["Thermal expansion, quasi-harmonic to first order, in the DFT code with r²SCAN. The phonons are frozen waves at 3 special wavevectors, in supercells of up to 32 atoms, with the crystal pulled and pushed by up to 0.8%. The wavevectors were chosen by the learned potentials PET-OMAD and PET-MAD, which give 5.1 and 6.3 × 10⁻⁶/K for the mean coefficient, on structures that the potentials relaxed and DFT didn't. In our tests such a set typically missed a denser one's mean coefficient by 1%, and one time in ten by 4%.", "At 300 K the mean linear coefficient is 6.3 × 10⁻⁶/K. The mean coefficient is 2.1 at 100 K, 5.1 at 200 K, 6.8 at 400 K, 7.1 at 500 K, 7.3 at 700 K, 7.4 at 1000 K and 7.5 at 1300 K, and averages 7.2 from 300 to 1000 K. The modes and the stiffness are kept as at 0 K, so a real crystal's coefficient usually rises further when hot.", "At 300 K the coefficient is the mean Grüneisen parameter, 0.86, times the heat capacity, 1.81 J/(K cm³), over three times the bulk modulus, 82.9 GPa by Reuss's bound, all at the volume that zero-point motion gives at 0 K. The first two multiply to the thermal pressure coefficient, by which the pressure rises at fixed volume: 1.56 MPa/K. The full quasi-harmonic approximation, which lets the crystal soften as it swells and here, as a simplification, takes each frequency as a straight line in the strain, gives 6.4 × 10⁻⁶/K, and in insulators tends to overshoot.", "The lowest third of the modes, at 104 cm⁻¹ on average and with 46% of their kinetic energy on Zn, have a Grüneisen parameter of 0.15, and add 0.4 × 10⁻⁶/K to the mean coefficient. For the middle third (258 cm⁻¹, 48% on P) those are 1.27 and 3.1, and for the highest (371 cm⁻¹, 81% on P) 1.30 and 2.8. In our test, a finer set of wavevectors typically moved such a parameter by under 0.1, but by up to 0.4, and a frequency by up to 6%. Modes with a negative Grüneisen parameter cancel 3% of what the rest adds.", "Zero-point motion changes the static crystal's volume by +0.50%, and warming to 300 K by a further +0.30%, which makes 20.05 Å³ per atom. That takes the bulk modulus from the static crystal's 84.5 GPa to 81.9. The heat capacity at 300 K is 21.8 J/(K·mol of atoms) at constant volume, and 22.0 at constant pressure.", "The calculated modes' frequencies follow, in cm⁻¹ at the volume of 0 K, with each one's Grüneisen parameter under an even pressure in brackets. At q = (0, 0, 1/2), which stands for 25.0% of the zone: 2 × 58 (0.41), 85 (1.28), 2 × 99 (−0.37), 117 (0.21), 117 (0.11), 2 × 127 (−0.01), 2 × 217 (1.30), 221 (0.99), 2 × 324 (1.60), 327 (1.31), 330 (1.37), 357 (1.14), 2 × 363 (1.30), 365 (1.24), 2 × 374 (1.36), 380 (1.30), 395 (1.24). At q = (1/2, 0, 0), which stands for 50.0% of the zone: 88 (0.07), 89 (0.04), 93 (−0.14), 98 (−0.05), 123 (0.44), 129 (0.67), 134 (0.56), 141 (0.43), 159 (1.28), 184 (1.17), 191 (1.04), 208 (1.16), 305 (1.39), 322 (1.48), 324 (1.48), 337 (1.41), 339 (1.36), 348 (1.29), 365 (1.38), 366 (1.34), 384 (1.22), 387 (1.37), 388 (1.18), 392 (1.27). At q = (1/2, 1/2, 1/2), which stands for 25.0% of the zone: 2 × 87 (−0.43), 2 × 90 (−0.29), 2 × 101 (0.31), 2 × 114 (0.17), 2 × 197 (1.18), 2 × 211 (1.04), 2 × 322 (1.51), 2 × 324 (1.39), 2 × 362 (1.30), 2 × 368 (1.28), 2 × 370 (1.32), 2 × 385 (1.31). Here q is in the reciprocal axes of the conventional cell.", "In DFT the crystal is stable at the wavevectors that were calculated, near the volume that zero-point motion gives it, and hasn't been tested elsewhere. It is stable throughout the zone in the learned potentials PET-OMAD, PET-MAD and PET-OMat, on structures that the potentials relaxed and DFT didn't. Left out are defects, melting and other changes of phase, and any anharmonicity beyond the modes' shift with strain."], "on_the_method": {"caveats": ["The wavevectors were chosen by the learned potentials PET-OMAD and PET-MAD, which give 5.1 and 6.3 × 10⁻⁶/K for the mean coefficient, on structures that the potentials relaxed and DFT didn't. In our tests such a set typically missed a denser one's mean coefficient by 1%, and one time in ten by 4%.", "For the middle third (258 cm⁻¹, 48% on P) those are 1.27 and 3.1, and for the highest (371 cm⁻¹, 81% on P) 1.30 and 2.8. In our test, a finer set of wavevectors typically moved such a parameter by under 0.1, but by up to 0.4, and a frequency by up to 6%."]}}, "run_times": {"this_calculation": ["The learned potential PET-OMAD, relaxation, and quasi-harmonic phonons in supercells (8-atom unit cell): 74 s on 4 vCPUs (AMD EPYC).", "The learned potential PET-MAD, relaxation, and quasi-harmonic phonons in supercells (8-atom unit cell): 96 s on 4 vCPUs (AMD EPYC).", "The learned potential PET-OMat, relaxation, and quasi-harmonic phonons in supercells (8-atom unit cell): 68 s on 4 vCPUs (AMD EPYC).", "r²SCAN single point, 10 runs (8 atoms, 147 k-points): 15 to 59 s each on 4 vCPUs (Intel Xeon), summing to 7.7 min.", "r²SCAN single point, 28 runs (32 atoms): from 40 s (32 k-points, 544 eV cutoff) to 2.8 min (48 k-points) on 16 vCPUs (Intel Xeon), summing to 38 min.", "Together these used 11 vCPU-hours."]}}